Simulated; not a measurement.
{"formula": "Ce3UN6", "space_group": "R-3", "property": "relaxed structure and formation energy", "method": {"name": "r²SCAN", "program": "dft", "known_error": "On compounds of Pa to Cm in our tests, with or without rVV10, it missed over 50 measured formation enthalpies by 0.07 to 0.08 eV per atom and 147 volumes by 2.2% on average. Its competing phases and elements may have used any of our builds. Put on one zero, their energies agreed within 0.13 meV per atom in nine of ten, but about one magnetic run in fifty ended in another state."}, "notes": ["A learned potential took the relaxation's first steps, and DFT finished it. No distortion of lower symmetry was looked for, except any that an order of spins or orbitals brings, so the crystal may be unstable against one.", "The values with spin–orbit coupling rest on a further run, with no atom moved. All the others leave it out. With Pa to Cm we haven't tested the coupling's effect on the formation energy against measurement, and it can differ much between functionals and between programs.", "The hull is built from a list of measured and predicted phases of these elements, in the same method. Most of those were relaxed by a learned potential and then loosely by DFT, which in a few left the potential's cell as it was.", "In our tests the cohesive energies of Th to Cm missed by up to 1 eV per atom.", "A label such as U1 counts that element's sites, in the structure's order.", "The formation energy is relative to fcc Ce, α-U and N₂ molecules.", "Our list of phases has no other structure of this formula, so none was compared.", "In our tests against measurement, r²SCAN bound U₂N₃ too strongly, by 0.12 to 0.15 eV per atom, though it had UN's formation energy right.", "Uranium has no stable isotope, so this crystal is radioactive.", "The gap in r²SCAN is typically 20 to 30% too narrow, by our tests.", "With spin–orbit coupling a gap in r²SCAN is usually too narrow, so it needn't be nearer the real one than the gap without."], "values": {"formation_energy_eV_per_atom": -1.613, "energy_above_hull_meV_per_atom": 0, "cohesive_energy_eV_per_atom": 6.22, "band_gap_eV": 1.46, "gap_is_direct": false, "least_direct_gap_eV": 1.49, "density_g_per_cm3": 7.67, "volume_Å3_per_atom": 16.08, "magnetic_order": "none", "formation_energy_with_spin_orbit_eV_per_atom": -1.641, "band_gap_with_spin_orbit_eV": 1.28, "least_direct_gap_with_spin_orbit_eV": 1.28, "dimensions_of_bonding": 3, "is_polar": false, "nearest_neighbours_Å": {"U–N": 2.18, "Ce–N": 2.33}, "neighbours": {"Ce": "6 N at 2.33 to 2.51 Å, 2 U at 3.48 and 3.58 Å and 4 Ce (1 at 3.56, 1 at 3.61 and 2 at 3.70 Å)", "U1": "6 N at 2.18 Å and 6 Ce at 3.48 Å [UN₆ octahedron, angles 83 to 97°]", "U2": "6 N at 2.19 Å and 6 Ce at 3.58 Å [UN₆ octahedron, angles 81 to 99°]", "N1": "1 U at 2.18 Å and 3 Ce (1 at 2.34, 1 at 2.39 and 1 at 2.43 Å)", "N2": "1 U at 2.19 Å and 3 Ce (1 at 2.33, 1 at 2.35 and 1 at 2.51 Å)"}, "lowest_mixture_of_other_formulas": [{"formula": "Ce3N4", "space_group": "R-3m", "share_of_atoms": 0.7, "formation_energy_eV_per_atom": -1.582, "structure_is_by_analogy": true}, {"formula": "UN2", "space_group": "Fm-3m", "share_of_atoms": 0.3, "formation_energy_eV_per_atom": -1.558, "structure_is_from": "the Materials Project"}], "energy_above_that_mixture_meV_per_atom": -37}, "structure": {"cell": {"a": 9.811, "c": 11.572}, "sites": [["Ce", "18f", 0.036, 0.2658, 0.2133], ["U", "3a", 0, 0, 0], ["U", "3b", 0, 0, 0.5], ["N", "18f", 0.0271, 0.1811, 0.8783], ["N", "18f", 0.0363, 0.2111, 0.4091]], "relaxed_in": "r²SCAN", "before_relaxation": {"source": "a calculated one from the Alexandria database", "space_group": "R-3", "cell": {"a": 9.84, "c": 11.62}, "sites": [["Ce", "18f", 0.036, 0.2659, 0.2134], ["U", "3a", 0, 0, 0], ["U", "3b", 0, 0, 0.5], ["N", "18f", 0.0272, 0.1808, 0.8781], ["N", "18f", 0.037, 0.2116, 0.4097]]}}, "notes_on_the_results": {"notes": ["Through its 6 N, Ce shares edges with 4 Ce and 2 U, and corners with 4 Ce (Ce–N–Ce 118 to 123°) and 2 U. Through its 6 N, each U shares edges with 6 Ce, and corners with 6 Ce.", "The relaxed crystal is itself among the listed phases, one from Alexandria.", "No moments survive from a start with parallel spins.", "The band gap is indirect, from a point near k = (0.3, 0.01, 0.6) to Γ. The least direct gap lies at a point near k = (0.29, 0, 0.5). Here k is in the reciprocal axes of the conventional cell."]}, "run_times": {"relaxation_and_ground_state": ["The learned potential PET-OMat, first guess at the structure, which DFT may not use (20 atoms): 7 s on 4 vCPUs (AMD EPYC).", "r²SCAN single point, 2 runs (20 atoms): 16 s (3×3×3 k-mesh) and 30 s (32 k-points, spin-polarised) on 4 vCPUs (Intel Xeon).", "r²SCAN single point (20 atoms, 128 k-points): 7 s on 16 vCPUs (Intel Xeon).", "r²SCAN relaxation (20 atoms, 32 k-points, 7 steps): 41 s on 16 vCPUs (Intel Xeon).", "r²SCAN single point with band energies, 2 runs (20 atoms, 32 k-points): 16 s (bands at 56 k-points) and 20 s (bands at 41 k-points) on 16 vCPUs (Intel Xeon).", "r²SCAN single point with band energies (20 atoms, 32 k-points, bands at 19 k-points): 34 s on 4 vCPUs (Intel Xeon).", "r²SCAN+SOC single point with band energies, 2 runs (20 atoms, 3×3×3 k-mesh): 11 s (bands at 11 k-points) and 19 s (with a search for the band edges over many further k-points) on 16 vCPUs (Intel Xeon).", "Together these used 36 vCPU-minutes."]}}